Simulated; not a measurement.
{"formula": "LiAg", "space_group": "Pm-3m", "property": "relaxed structure and formation energy", "method": {"name": "r²SCAN", "program": "dft", "known_error": "On alloys and other crystals with few anions or none in our tests, it missed measured formation enthalpies by 0.05 eV per atom and volumes by 1.5% on average. Its competing phases and elements may have used one too. Put on one zero, their energies agreed within 0.13 meV per atom in nine of ten, but about one magnetic run in fifty ended in another state."}, "notes": ["A learned potential took the relaxation's first steps, and DFT finished it. No distortion of lower symmetry was looked for, except any that an order of spins or orbitals brings, so the crystal may be unstable against one.", "The hull is built from a list of measured and predicted phases of these elements, in the same method. Most of those were relaxed by a learned potential and then loosely by DFT, which in a few left the potential's cell as it was.", "In our tests the cohesive energies of 22 transition metals missed by 0.4 eV per atom on average, and a compound carries its elements' errors in proportion.", "The states at the Fermi level are averaged over about 0.1 eV.", "The formation energy is relative to bcc Li and fcc Ag.", "A real form can lie above another if it is made at high pressure or temperature. DFT can also misrank two forms, as r²SCAN puts rutile above anatase, and hcp Co above bcc."], "structure": {"cell": {"a": 3.143}, "sites": [["Li", "1a", 0, 0, 0], ["Ag", "1b", 0.5, 0.5, 0.5]], "relaxed_in": "r²SCAN", "before_relaxation": {"source": "a measured one from the Crystallography Open Database", "space_group": "Pm-3m", "cell": {"a": 3.168}, "sites": [["Li", "1a", 0, 0, 0], ["Ag", "1b", 0.5, 0.5, 0.5]]}}, "values": {"formation_energy_eV_per_atom": -0.159, "energy_above_hull_meV_per_atom": 11, "cohesive_energy_eV_per_atom": 2.38, "band_gap_eV": 0.0, "states_at_fermi_level_per_eV_per_atom": 0.28, "unenhanced_sommerfeld_coefficient_mJ_per_K2_per_mol_of_atoms": 0.65, "density_g_per_cm3": 6.14, "volume_Å3_per_atom": 15.52, "magnetic_order": "none", "dimensions_of_bonding": 3, "is_polar": false, "nearest_neighbours_Å": {"Li–Ag": 2.72}, "neighbours": {"Li": "8 Ag at 2.72 Å and 6 Li at 3.14 Å", "Ag": "8 Li at 2.72 Å and 6 Ag at 3.14 Å"}, "lowest_mixture_of_other_formulas": [{"formula": "Li5Ag6", "space_group": "C2/m", "share_of_atoms": 0.717, "formation_energy_eV_per_atom": -0.16, "structure_is_by_analogy": true}, {"formula": "Li8Ag5", "space_group": "I-43m", "share_of_atoms": 0.283, "formation_energy_eV_per_atom": -0.155, "structure_is_from": "the Materials Project"}], "energy_above_that_mixture_meV_per_atom": 0}, "measured": ["Measured at an unlisted temperature: a = 3.168 Å (Wyckoff, Crystal Structures, volume 1, 1963; COD 9008815). The relaxed volume is 2.4% smaller.", "Measured: density 5.99 g/cm³ (CsCl type).", "Measured: volume 15.90 Å³/atom (diffraction)."], "notes_on_the_results": {"notes": ["The crystal lies 11 meV per atom above another structure of this formula, one from Alexandria in space group I4_1/amd. That structure has a formation energy of −0.170 eV per atom and 16.1 Å³ per atom, and is listed with 4 atoms in its primitive cell. On its own mesh of k-points, that structure's gap is zero in r²SCAN.", "The relaxed crystal is itself among the listed phases, one from the Materials Project, and the Materials Project or the COD lists a sample in its space group.", "No lower state came from starting with parallel spins."]}, "run_times": {"relaxation_and_ground_state": ["r²SCAN single point, 4 runs (2 atoms): from 3 s (7×7×7 k-mesh, spin-polarised) to 7 s (13×13×13 k-mesh, spin-polarised, light settings) on 4 vCPUs, summing to 17 s.", "r²SCAN relaxation, 2 runs (2 atoms, 5 steps): 5 s (2,916 k-points) and 6 s (6,912 k-points) on 4 vCPUs.", "r²SCAN single point with band energies (2 atoms, 1,372 k-points, bands at 231 k-points): 3 s on 4 vCPUs (Intel Xeon 6975P-C).", "Together these used 2.1 vCPU-minutes."]}}